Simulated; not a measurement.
{"formula": "Nd2Pd3Ge5", "space_group": "Ibam", "property": "Bader charges", "method": {"name": "r²SCAN, with Bader's analysis of the density", "program": "our DFT code", "known_error": "In our tests on ten compounds of lanthanides with 4f in the core, our DFT code's charge on the lanthanide was 0.03 to 0.08 e higher than VASP's, and no other element's differed by more."}, "notes": ["Sites are numbered by element in the order of the structure's list, and are given only where an element's atoms differ by 0.05 e or more.", "A Bader charge is not an oxidation state: in a salt it's usually smaller, and in an alloy it also counts how the atoms share the space.", "Our own script averages the atoms' charges, and gives any maximum of the density on a bond between two like atoms of a non-metal or metalloid to those atoms.", "Electrons between the atoms, as in an electride, count as an atom's unless the density has a maximum there.", "The remaining notes are on the crystal's structure and ground state.", "Nd is calculated as trivalent, with its 4f electrons held in the core, so their moment and levels are left out. Its PAW file is pslibrary's, regenerated with an added f projector that was set by agreement with VASP."], "structure": {"cell": {"a": 10.181, "b": 12.064, "c": 6.205}, "sites": [["Nd", "8j", 0.2324, 0.3704, 0], ["Pd", "4a", 0, 0, 0.25], ["Pd", "8j", 0.1084, 0.6399, 0], ["Ge", "4b", 0.5, 0, 0.25], ["Ge", "8g", 0, 0.2251, 0.25], ["Ge", "8j", 0.155, 0.1068, 0]], "relaxed_in": "r²SCAN", "starting_structure": "a calculated one from the Open Quantum Materials Database"}, "values": {"mean_charges_e": {"Nd": 1.58, "Pd": -0.75, "Ge": -0.19}, "charges_of_unlike_sites_e": {"Pd1": -0.57, "Pd2": -0.83, "Ge1": -0.15, "Ge2": -0.13, "Ge3": -0.25}, "mean_basin_volumes_Å3": {"Nd": 20.1, "Pd": 19.7, "Ge": 18.3}}, "ground_state": {"method": "r²SCAN", "program": "our DFT code", "energy_above_hull_meV_per_atom": 0, "magnetic_order_without_4f_moments": "none"}, "run_times": {"this_property": ["Our DFT code, r²SCAN single point with Bader charges (20 atoms, 256 k-points): 40 s on 16 vCPUs (Intel Xeon)."]}}